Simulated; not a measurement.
{"formula": "Mg6CdZnO8", "space_group": "P4/mmm", "property": "band gap under pressure", "method": {"name": "r²SCAN, from cells of slightly less and more volume with the shape and atoms relaxed, at 0 K", "program": "dft", "known_error": "In our tests of r²SCAN on nine mostly stiff crystals without moments, the gap's dE/d ln V was on average 1.0 eV from the measured one and its dE/dP 7 meV per GPa, though a soft crystal's error per GPa can be many times that."}, "notes": ["The remaining notes are on the crystal's structure and ground state.", "The gap of an oxide of Zn, Cd, In or tetravalent Sn in r²SCAN is often half the real one."], "values": {"gap_slope_with_pressure_meV_per_GPa": 19.5, "gap_slope_with_log_volume_eV": -3.24, "least_direct_gap_slope_with_log_volume_eV": null, "hydrostatic_bulk_modulus_GPa": 166}, "structure": {"cell": {"a": 4.311, "c": 8.585}, "sites": [["Mg", "1a", 0, 0, 0], ["Mg", "1c", 0.5, 0.5, 0], ["Mg", "4i", 0, 0.5, 0.2446], ["Cd", "1b", 0, 0, 0.5], ["Zn", "1d", 0.5, 0.5, 0.5], ["O", "2e", 0, 0.5, 0.5], ["O", "2f", 0, 0.5, 0], ["O", "2g", 0, 0, 0.2336], ["O", "2h", 0.5, 0.5, 0.2478]], "relaxed_in": "r²SCAN", "starting_structure": "a calculated one from the Alexandria database"}, "ground_state": {"method": "r²SCAN", "program": "dft", "energy_above_hull_meV_per_atom": 77, "band_gap_eV": 2.02, "magnetic_order": "none"}, "notes_on_the_results": {"notes": ["With 2% less and more volume (steps of 0.02 in ln V), and the shape and atoms relaxed, the pressure changes by +3.46 and −3.18 GPa, which is a bulk modulus of 166 GPa. Each 1% of volume changes a by 0.33% and c by 0.33%.", "The r²SCAN gap changes by +65 meV when squeezed and by −64 meV when stretched, so dE/d ln V is −3.24 eV and dE/dP is 19.5 meV per GPa.", "The least direct gap is given no slope, since the cell folds the bands of a smaller one."]}, "run_times": {"this_property": ["r²SCAN relaxation in a fixed cell, 5 runs (16 atoms, 216 k-points): from 8 s (1 step) to 13 s (4 steps) on 16 vCPUs (AMD EPYC), summing to 55 s.", "r²SCAN single point with band energies, 3 runs (16 atoms, 64 k-points): from 10 s (bands at 25 k-points) to 10 s (bands at 24 k-points) on 4 vCPUs (AMD EPYC), summing to 30 s.", "Together these used 17 vCPU-minutes."]}}